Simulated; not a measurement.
{"formula": "ScPSe3S", "space_group": "P-1", "property": "effective masses", "method": {"name": "r²SCAN+rVV10 without spin–orbit coupling or phonons, as the bare bands' conductivity masses, averaged over each edge's carriers at 300 K", "program": "The DFT code and BoltzTraP2 26.3.1", "known_error": "In our tests against HSE06 with spin–orbit coupling, r²SCAN's mean masses were 8% off for the electrons of 12 semiconductors and 13% off for the holes of nine, which were mostly too light."}, "notes": ["A carrier's mass is the harmonic mean over directions.", "The distance to the next band is the least at one k-point, among the states within 0.1 eV of the edge.", "Coordinates of k are in the reciprocal axes of the conventional cell.", "The remaining notes are on the crystal's structure and ground state.", "The gap in r²SCAN+rVV10 is typically 20 to 30% too narrow, by our tests."], "structure": {"cell": {"a": 6.38, "b": 6.663, "c": 6.867, "alpha": 86.74, "beta": 88.55, "gamma": 82.92}, "sites": [["Sc", "2i", 0.2025, 0.1953, 0.0612], ["P", "2i", 0.3036, 0.7622, 0.8062], ["Se", "2i", 0.1013, 0.5218, 0.7656], ["Se", "2i", 0.3986, 0.7786, 0.113], ["Se", "2i", 0.4156, 0.2591, 0.3787], ["S", "2i", 0.0843, 0.0142, 0.753]], "relaxed_in": "r²SCAN+rVV10", "starting_structure": "a calculated one from the Open Quantum Materials Database"}, "values": {"electron_mass_mₑ": 0.94, "electron_masses_by_direction_mₑ": {"at 23° from a": 0.61, "at 22° from the normal to the ac plane": 0.87, "at 24° from the normal to the ab plane": 2.5}, "electron_mass_within_layers_mₑ": 0.76, "electron_density_of_states_mass_mₑ": 1.6, "effective_density_of_conduction_states_at_300_K_per_cm3": 4.9e+19, "conduction_bottom_at": "near k = (0.09, 0.04, 0.3)", "distance_to_the_next_conduction_band_eV": 0.52, "hole_mass_mₑ": 1.3, "hole_masses_by_direction_mₑ": {"at 5° from the normal to the ac plane": 0.73, "at 7° from c": 1.6, "at 7° from the normal to the bc plane": 3.2}, "hole_mass_within_layers_mₑ": 1.2, "hole_density_of_states_mass_mₑ": 2.3, "effective_density_of_valence_states_at_300_K_per_cm3": 8.7e+19, "valence_top_at": "near k = (−0.4, 0.03, 0.13)", "distance_to_the_next_valence_band_eV": 0.05}, "ground_state": {"method": "r²SCAN+rVV10", "program": "dft", "energy_above_hull_meV_per_atom": 1, "magnetic_order": "none"}, "run_times": {"this_property": ["r²SCAN+rVV10 single point with band energies, 5 runs (12 atoms, 36 k-points): from 11 s (bands at 101 k-points) to 22 s (bands at 320 k-points) on 16 vCPUs (AMD EPYC), summing to 79 s.", "r²SCAN+rVV10 single point with band energies (12 atoms, 36 k-points, bands at 2 k-points): 11 s on 4 vCPUs (AMD EPYC).", "BoltzTraP2, band interpolation and Boltzmann transport (12 atoms, 4 bands, 578 irreducible k-points): 7 s on 4 vCPUs (AMD EPYC).", "Together these used 22 vCPU-minutes."]}}